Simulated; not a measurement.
{"formula": "CaGe2VO6", "space_group": "C2/c", "property": "orbital make-up of the electronic states", "method": {"name": "r²SCAN+U (U = 1 eV on V), with Löwdin's projections of the states", "program": "our DFT code", "known_error": "In our tests on eleven compounds of Cr to Ni, VASP's U, which acts on other orbitals than our DFT code's, gave the d states 1 to 9 points more of the valence edge, in one made the lowest empty state another band's, and moved the d states' centre up by up to 0.4 eV and the anion's p down by up to 0.6 in the five where those were compared, while another choice of orbitals often changes a share by 10 to 60% of itself."}, "notes": ["Our DFT code projects the states on free atoms' orbitals, made orthogonal by Löwdin's method, and our own script averages over energy, so counts and shares are approximate.", "A shell's centre is the mean energy of the middle 80% of its filled states, over all its element's atoms, and its marks are the means around their 10% and 90% points. Its count includes its share of the bonds, so a formally empty shell has one too.", "What a shell has below the lowest energy that is counted, as in the 2s bands of N, O and F, is left out, so its count can be short.", "Energies are from the valence-band top, and states are counted down to −12 eV, or −17 for Ge 4s. A shell may have gaps between its marks, so its centre is a mean and needn't be a level. Weight in a distant band can pull a mark far out, and the centre too.", "The U lowers the filled states of the shell that it acts on and raises the empty ones, so these figures depend on its size.", "The shares of the highest filled and the lowest empty state are means over any states that are degenerate with them. Those within 0.3 eV can differ, since a flatter band nearby can outweigh that state.", "The empty d shell of Ca is projected on for the shares, and not for the counts.", "The d shell of Ca is wide enough to take in part of the neighbours' states, so its weight in the filled states can be too high.", "The remaining notes are on the crystal's structure and ground state.", "In our tests on oxides, the gap in r²SCAN with a U missed measured ones by 0.5 eV on average, and was about as often too wide as too narrow.", "r²SCAN+U can choose the wrong magnetic order, or give one to a crystal that really has none."], "caution": "Some of these results are doubtful; see the notes after them.", "values": {"filled_shells": {"Ge 4s": {"electrons_per_atom": 0.5, "centre_eV": -10.31, "lower_mark_eV": -11.6, "upper_mark_eV": -7.4}, "Ge 4p": {"electrons_per_atom": 1.0, "centre_eV": -7.32, "lower_mark_eV": -9.1, "upper_mark_eV": -5.2}, "V 3d": {"electrons_per_atom": 3.5, "centre_eV": -0.9, "lower_mark_eV": -5.8, "upper_mark_eV": 0.0}, "O 2p": {"electrons_per_atom": 5.1, "centre_eV": -5.61, "lower_mark_eV": -8.7, "upper_mark_eV": -3.9}}, "shares_within_0.3_eV_of_the_valence_band_top_percent": {"V 3d": 88, "O 2p": 8, "Ge 4s": 1, "Ge 4p": 1, "the rest": 1}, "shares_within_0.3_eV_of_the_conduction_band_bottom_percent": {"Ge 4s": 23, "O 2p": 16, "V 3d": 6, "Ge 4p": 2, "the rest": 53}, "shares_of_the_highest_filled_state_percent": {"V 3d": 89, "O 2p": 9, "Ge 4p": 1, "the rest": 1}, "shares_of_the_lowest_empty_state_percent": {"Ge 4s": 22, "O 2p": 13, "V 3d": 9, "Ge 4p": 1, "the rest": 56}}, "structure": {"cell": {"a": 10.275, "b": 9.012, "c": 5.418, "beta": 104.23}, "sites": [["Ca", "4e", 0, 0.1965, 0.25], ["Ge", "8f", 0.2126, 0.0991, 0.7729], ["V", "4e", 0, 0.5854, 0.25], ["O", "8f", 0.1137, 0.4057, 0.1389], ["O", "8f", 0.134, 0.2604, 0.6514], ["O", "8f", 0.1415, 0.0333, 0.0239]], "relaxed_in": "r²SCAN+U (U = 1 eV on V)", "starting_structure": "a calculated one from the Materials Project"}, "ground_state": {"method": "r²SCAN+U", "program": "our DFT code", "energy_above_hull_meV_per_atom": 62, "magnetic_order": "antiferromagnetic"}, "notes_on_the_results": {"notes": ["The rest of the states lies in shells that aren't named, such as most elements' outer s, or in no orbital, as between the atoms. At the conduction-band bottom it is so large that the named shells are a poor description. Most metals' empty p shells aren't projected on, so their neighbours' counts and shares take in part of that weight.", "The remaining notes are on the crystal's structure and ground state.", "The crystal's relaxation began in space group P2_1/c with 40 atoms in the primitive cell, and ended within 0.03 Å of the higher symmetry of space group C2/c."]}, "run_times": {"this_property": ["Our DFT code, r²SCAN+U single point with density of states, 2 runs (40 atoms, 72 k-points, 396-point k-mesh for the density of states, spin-polarised): 10 to 11 min each on 16 vCPUs (AMD EPYC).", "Of these, the runs added for the analysis of the shells (methods run: r²SCAN+U) used 2.7 vCPU-hours.", "Of these, the runs added for the analysis of the band edges (methods run: r²SCAN+U) used 2.9 vCPU-hours.", "A calculation may also rest on runs that weren't added for it."]}}